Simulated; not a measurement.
{"formula": "RbAgRhCl6", "space_group": "P312", "property": "magnetic ground state among collinear orders", "method": {"name": "r²SCAN+rVV10", "program": "dft", "known_error": "On oxides and halides that come out as metals without a U in our tests, it told rightly whether a magnet has a net moment or is an antiferromagnet in 25 of 44, and gave moments to 32 of 38 that have no magnetic order. Its competing phases and elements may have used any of our builds. Put on one zero, their energies agreed within 0.13 meV per atom in nine of ten, but about one magnetic run in fifty ended in another state."}, "notes": ["The moments are spins alone, and a site's is that within a sphere whose radius is about 0.4 of its atom's shortest bond.", "Without a U, r²SCAN+rVV10 can turn an insulating oxide or halide with moments into a metal.", "r²SCAN+rVV10 can give a metal moments that are too large, or that the real one lacks, and can choose the wrong order."], "caution": "Some of these results are doubtful; see the notes after them.", "structure": {"cell": {"a": 6.466, "c": 7.108}, "sites": [["Rb", "1a", 0, 0, 0], ["Ag", "1d", "1/3", "2/3", 0.5], ["Rh", "1f", "2/3", "1/3", 0.5], ["Cl", "6l", 0.3791, 0.0329, 0.6907]], "relaxed_in": "r²SCAN+rVV10", "starting_structure": "a calculated one from the Alexandria database"}, "values": {"magnetic_order": "ferromagnetic", "kind_of_order_is_decided_in_this_method": false, "net_moment_μB_per_formula_unit": 1.0, "magnetisation_T": 0.045, "site_moments_μB": {"Ag": 0.31, "Rh": 0.16, "Cl": 0.07}, "spin_polarisation_at_fermi_level_percent": -100, "whole_band_gap_of_the_insulating_spin_eV": 2.15, "list_of_orders": [{"order": "parallel spins", "energy_meV_per_magnetic_atom": 0}, {"order": "spins opposed in none of the Ag–Ag pairs at 6.47 Å and all at 7.11 Å", "energy_meV_per_magnetic_atom": 1.4}, {"order": "spins opposed in 2/3 of the Ag–Ag pairs at 6.47 Å and all at 7.11 Å (0.1 μB on Rh)", "energy_meV_per_magnetic_atom": 7.4}, {"order": "spins opposed in 2/3 of the Ag–Ag pairs at 6.47 Å and half at 7.11 Å (0.1 μB on Rh)", "energy_meV_per_magnetic_atom": 7.6}]}, "ground_state": {"method": "r²SCAN+rVV10", "program": "dft", "energy_above_hull_meV_per_atom": 95}, "notes_on_the_results": {"notes": ["By their coarse meshes of k-points, the list's energies can be several meV off.", "The polarisation is averaged over about 0.1 eV, and is negative since it favours the minority spin.", "The magnetic order is undecided, since the lowest states are too close to rank with confidence. One of them has opposed spins and no net moment, and the values are for another.", "This is the lowest state found from 14 collinear starts. The list's distances and energies, per Ag or Rh atom, are from rougher runs with fewer k-points, on the structure relaxed from parallel spins. With the full k-points, and relaxed only where that promised a gain, the best other state lies 1.4 meV per Ag or Rh atom higher. The list leaves out further states, from +7.8 up.", "The Ag and Rh ions lie on a symmetry axis and, by a rough count from the net moment, may have their d level partly filled. Uniform strains that split it led to no clearly lower state, but no run started from a Jahn–Teller distortion that alternates from ion to ion. So r²SCAN+rVV10 could have missed a gap that needs such a distortion, or an order of the orbitals or charges.", "It is a half-metal, with its gap in the majority spin."]}}